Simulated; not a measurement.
{"formula": "HgPaF6", "space_group": "Fm-3m", "property": "band gap", "method": {"name": "HSE06, without phonons or spin–orbit coupling, but for the values that name the coupling", "program": "dft", "known_error": "We have no test on such magnets, and in our tests on 44 magnetic insulators of 3d metals HSE06 missed the measured gap by 0.7 eV on average."}, "notes": ["The least direct gap is taken within one spin.", "That is with the moments along c, and is only an estimate, since a magnet's band edges may be other states in the two methods.", "The remaining notes are on the crystal's structure and ground state.", "Few compounds of Pa have been made, so a missing competing phase is likelier than usual.", "r²SCAN can choose the wrong magnetic order, or give one to a crystal that really has none."], "caution": "The crystal's structure or ground state is in some doubt; see the notes after the results.", "values": {"band_gap_eV": 1.61, "gap_type": "between opposite spins", "valence_top_at": "L", "conduction_bottom_at": "Γ", "least_direct_gap_eV": 2.72, "least_direct_gap_at": "L", "band_gap_with_spin_orbit_eV": 1.6, "sizes_of_the_largest_moments_within_atomic_spheres_μB": {"Hg": 0.36}}, "structure": {"cell": {"a": 9.469}, "sites": [["Hg", "4a", 0, 0, 0], ["Pa", "4b", 0.5, 0.5, 0.5], ["F", "24e", 0.2778, 0, 0]], "relaxed_in": "r²SCAN", "starting_structure": "a calculated one from the Alexandria database"}, "ground_state": {"method": "r²SCAN", "program": "dft", "energy_above_hull_meV_per_atom": 179, "band_gap_eV": 0.84, "band_gap_with_spin_orbit_eV": 0.83, "magnetic_order": "ferromagnetic", "kind_of_order_is_decided_in_this_method": false}, "notes_on_the_results": {"notes": ["The valence top is in the majority spin, and the conduction bottom in the other.", "The gap with spin–orbit coupling is HSE06's, less the 0.01 eV that the coupling takes from the gap in r²SCAN on this structure.", "The remaining notes are on the crystal's structure and ground state.", "The magnetic order is undecided, since the lowest states are too close to rank with confidence.", "The gap depends on the order: in r²SCAN and on the same k-points, another state, with opposed spins and no net moment, has a gap that is 0.08 eV wider."]}, "run_times": {"this_property": ["HSE06 single point with band energies (8 atoms, 3×3×3 k-mesh, bands at 3 k-points, spin-polarised): 39 s on 16 vCPUs (Intel Xeon)."]}}